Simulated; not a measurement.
{"material": "amorphous Si₆₆Y₃₄ oxynitride with 62% N", "family": "silicate glasses and oxynitrides", "design": {"base": "Si", "second": "Y", "second_percent": 34, "third": null, "third_percent": 0, "fourth": null, "fourth_percent": 0, "nitrogen": 62}, "nominal_atomic_percent": {"N": 36.13, "O": 22.15, "Si": 27.54, "Y": 14.18}, "method": "One cell of this glass, which learned potentials quenched from the melt and DFT then relaxed. One cell's values scatter about the glass's. Springs kept the hot anions from pairing. So fast a quench leaves more disorder than a real glass has, and the composition may really crystallise or unmix. VASP then calculated the cells in r²SCAN+rVV10 at one k-point, without spin. A cell counts as relaxed if no force is over 0.15 eV/Å. A learned potential proposes how the ions follow a strain or a field, and directions in which it slides are pinned. That can leave one cell's modulus a fifth too high. The moduli are Voigt's averages, an upper bound. Neighbours are counted within 1.32 times the cation's usual distance to its three nearest anions, and their means are over the cations. The mean bond length averages each kind of bond's median. The formation energy is from the elements' crystals and molecules, whose runs had their own cutoff and k-meshes, with no correction. The electrons' responses are plain r²SCAN's. The spectrum is of independent electrons on a finer mesh, with the empty bands raised by HSE06's shift. Tauc's line is fitted where α is 30,000 to 200,000 per cm, and no gap is given where it ends well below the cells' lowest transitions. The index is at 633 nm, from ε∞ in a finite field, with that spectrum's dispersion.", "check_against_measurements": {"summary": "Against measurements on dense films and bulk glasses of oxides and oxynitrides, this method's mean error, and its root-mean-square error in a change, were: density 1% low and 5% (45 cases); Young's modulus 18% low and 21% (29 cases); index 1% high and 3% (34 cases); dielectric constant κ 3% low and 37% (76 cases); Tauc gap 13% low and 23% (31 cases, and 1 with no value). Over amorphous materials of all sorts, they were 1% high and 2% for 50 bond lengths, and 1% high and 13% for 53 coordination numbers. No formation energy or thermal conductivity was compared.", "properties": {"density": {"bar": "met", "least_change_taken_as_resolved": "12%"}, "Young's modulus": {"bar": "missed, with an error in a change of 21% (23% among films), against a bar of 11% and 64% for predicting no change", "least_change_taken_as_resolved": "26%"}, "refractive index": {"bar": "missed, with an error in a change of 4.1% among films, against a bar of 3.5% and 19% for predicting no change", "least_change_taken_as_resolved": "7%"}, "dielectric constant κ": {"bar": "missed, with an error in a change of 37% (45% among films), against a bar of 15% and 90% for predicting no change", "least_change_taken_as_resolved": "45%"}, "Tauc gap": {"bar": "missed, with an error in a change of 23%, against a bar of 9% and 39% for predicting no change", "least_change_taken_as_resolved": "26%"}, "mean bond length": {"bar": "missed, with an error in a change of 2.7% among films, against a bar of 2% and 22% for predicting no change", "least_change_taken_as_resolved": "4%"}, "mean coordination number": {"bar": "missed, with an error in a change of 13% (15% among films), against a bar of 10% and 69% for predicting no change", "least_change_taken_as_resolved": "17%"}}}, "atoms_in_the_cell": {"N": 37, "O": 23, "Si": 28, "Y": 15}, "density_g_per_cm3": 3.94, "youngs_modulus_gpa": 180.549, "mean_coordination": 4.86, "mean_bond_length_angstrom": 2.021, "formation_energy_ev_per_atom": -2.132, "static_dielectric_constant": 12.425, "refractive_index": 2.029, "tauc_gap_ev": 4.602, "bulk_modulus_gpa": 130.138, "shear_modulus_gpa": 71.151, "electronic_dielectric_constant": 3.986, "hse06_gap_between_levels_at_gamma_ev": 4.269, "failures": [], "structure_from_the_learned_potential": {"cubic_cell_side_angstrom": 10.828, "positions_angstrom": {"N": [[0.984, 0.831, 4.373], [10.47, 1.626, 10.494], [2.129, 6.427, 8.884], [1.14, 10.479, 0.547], [3.724, 9.91, 7.834], [6.072, 10.711, 2.441], [2.77, 5.738, 5.742], [8.411, 0.61, 1.382], [10.222, 5.835, 5.075], [1.861, 1.181, 7.454], [5.2, 5.037, 7.207], [6.692, 3.957, 9.02], [8.078, 7.173, 5.285], [2.911, 3.514, 8.777], [5.678, 1.521, 5.256], [1.012, 2.24, 1.987], [7.971, 10.8, 4.402], [10.04, 8.353, 1.472], [8.148, 3.381, 0.408], [5.259, 2.282, 0.02], [8.936, 6.032, 0.575], [6.294, 9.318, 8.626], [4.574, 1.755, 8.234], [9.381, 4.462, 2.829], [4.639, 8.363, 2.988], [7.67, 4.181, 5.093], [0.792, 6.482, 2.759], [1.301, 3.949, 3.944], [3.37, 2.82, 5.728], [1.713, 9.12, 2.982], [7.762, 1.374, 9.727], [9.866, 2.383, 4.391], [3.622, 0.132, 3.953], [9.295, 10.106, 8.304], [10.234, 8.035, 6.788], [6.844, 6.662, 9.102], [6.139, 9.545, 5.995]], "O": [[3.702, 10.252, 1.317], [6.762, 5.008, 1.993], [10.259, 8.572, 4.148], [4.514, 5.55, 9.883], [1.259, 9.479, 8.255], [1.057, 3.892, 6.684], [9.613, 1.87, 7.62], [10.744, 4.808, 9.201], [10.405, 7.977, 9.461], [1.935, 9.683, 5.741], [2.58, 1.893, 10.735], [8.796, 5.593, 7.265], [7.835, 8.59, 10.735], [2.29, 8.056, 0.538], [7.345, 7.584, 2.166], [5.172, 8.295, 10.73], [4.257, 2.709, 3.265], [7.461, 0.897, 6.991], [7.418, 2.417, 3.132], [5.17, 6.336, 4.815], [2.245, 4.888, 0.189], [4.586, 7.611, 7.12], [3.999, 5.41, 2.528]], "Si": [[8.57, 7.593, 1.122], [0.554, 2.264, 3.607], [3.927, 2.308, 9.726], [5.75, 5.362, 8.751], [9.78, 7.523, 5.26], [7.519, 0.711, 2.876], [1.092, 1.324, 0.598], [8.542, 0.815, 8.254], [4.404, 6.163, 6.268], [4.545, 10.054, 2.763], [2.901, 5.079, 9.517], [8.595, 3.3, 3.922], [6.495, 8.155, 9.788], [6.739, 0.261, 5.593], [8.324, 4.743, 1.517], [6.759, 2.825, 10.229], [2.023, 10.392, 4.239], [2.22, 9.498, 1.322], [10.542, 8.948, 8.149], [3.172, 2.274, 7.395], [0.245, 8.127, 2.789], [2.163, 4.117, 5.49], [4.178, 1.689, 4.548], [8.905, 1.828, 0.288], [5.142, 9.246, 7.328], [2.253, 10.382, 7.24], [0.015, 5.185, 3.576], [8.526, 5.518, 5.66]], "Y": [[6.085, 0.051, 0.177], [5.326, 6.733, 1.437], [2.8, 3.564, 1.852], [9.871, 10.009, 10.789], [5.688, 4.308, 3.754], [3.013, 6.963, 3.73], [0.581, 5.93, 7.342], [7.861, 8.104, 7.36], [6.663, 8.485, 4.038], [9.982, 0.602, 5.601], [8.625, 5.097, 9.37], [0.602, 6.472, 0.063], [6.11, 2.93, 6.994], [3.184, 8.263, 9.305], [0.547, 2.711, 8.601]]}}, "structure_relaxed_by_dft": {"cubic_cell_side_angstrom": 10.821, "positions_angstrom": {"N": [[0.98, 0.825, 4.35], [10.452, 1.628, 10.487], [2.124, 6.411, 8.853], [1.133, 10.478, 0.553], [3.718, 9.903, 7.845], [6.073, 10.701, 2.457], [2.787, 5.746, 5.723], [8.399, 0.597, 1.385], [10.213, 5.831, 5.07], [1.846, 1.178, 7.435], [5.212, 5.044, 7.185], [6.675, 3.945, 9.008], [8.07, 7.167, 5.281], [2.911, 3.508, 8.769], [5.684, 1.522, 5.243], [1.001, 2.263, 1.98], [7.986, 10.797, 4.411], [10.045, 8.353, 1.453], [8.129, 3.377, 0.418], [5.235, 2.285, 0.027], [8.935, 6.022, 0.583], [6.305, 9.324, 8.627], [4.563, 1.744, 8.227], [9.384, 4.443, 2.84], [4.628, 8.352, 2.969], [7.663, 4.172, 5.103], [0.784, 6.474, 2.748], [1.307, 3.95, 3.944], [3.38, 2.829, 5.721], [1.718, 9.112, 2.969], [7.748, 1.373, 9.726], [9.872, 2.38, 4.418], [3.619, 0.122, 3.959], [9.284, 10.111, 8.289], [10.224, 8.058, 6.754], [6.834, 6.65, 9.118], [6.135, 9.544, 5.992]], "O": [[3.714, 10.26, 1.306], [6.763, 5.004, 2.011], [10.245, 8.563, 4.122], [4.503, 5.554, 9.867], [1.253, 9.463, 8.258], [1.068, 3.903, 6.688], [9.597, 1.892, 7.63], [10.733, 4.8, 9.203], [10.372, 7.949, 9.425], [1.92, 9.672, 5.745], [2.557, 1.895, 10.717], [8.776, 5.613, 7.275], [7.847, 8.585, 10.725], [2.296, 8.055, 0.527], [7.352, 7.583, 2.171], [5.185, 8.315, 10.739], [4.251, 2.697, 3.25], [7.447, 0.908, 6.991], [7.425, 2.407, 3.144], [5.194, 6.363, 4.807], [2.244, 4.888, 0.188], [4.595, 7.61, 7.135], [4.003, 5.401, 2.525]], "Si": [[8.574, 7.588, 1.122], [0.558, 2.272, 3.605], [3.915, 2.297, 9.719], [5.745, 5.36, 8.738], [9.767, 7.52, 5.242], [7.525, 0.703, 2.885], [1.078, 1.329, 0.601], [8.524, 0.823, 8.253], [4.412, 6.177, 6.257], [4.543, 10.048, 2.767], [2.891, 5.068, 9.501], [8.599, 3.291, 3.94], [6.501, 8.155, 9.785], [6.745, 0.262, 5.587], [8.326, 4.734, 1.53], [6.74, 2.821, 10.225], [2.019, 10.377, 4.237], [2.228, 9.5, 1.31], [10.525, 8.947, 8.128], [3.163, 2.269, 7.383], [0.249, 8.119, 2.771], [2.17, 4.129, 5.485], [4.179, 1.682, 4.541], [8.887, 1.821, 0.291], [5.145, 9.255, 7.332], [2.251, 10.372, 7.248], [0.02, 5.176, 3.575], [8.518, 5.512, 5.661]], "Y": [[6.057, 0.017, 0.194], [5.333, 6.721, 1.431], [2.81, 3.56, 1.838], [9.861, 10.003, 10.768], [5.682, 4.296, 3.758], [3.008, 6.955, 3.708], [0.554, 5.932, 7.342], [7.863, 8.059, 7.365], [6.646, 8.462, 4.051], [9.993, 0.594, 5.614], [8.614, 5.077, 9.375], [0.598, 6.463, 0.058], [6.094, 2.932, 6.975], [3.209, 8.226, 9.292], [0.546, 2.71, 8.607]]}}, "run_times": ["melt and quench on the learned potential PET-MAD-S 1.6 (with VASP's single points, to correct its pressure), 6 runs (96 to 103 atoms): 6,774 to 8,701 s each on 4 vCPUs (AMD EPYC).", "r²SCAN+rVV10 relaxation in VASP, 6 runs (96 to 103 atoms): 301 to 1,224 s each on 16 vCPUs (AMD EPYC, Intel Xeon).", "r²SCAN response to a field in VASP, 4 runs (96 to 103 atoms): 730 to 976 s each on 16 vCPUs (Intel Xeon).", "r²SCAN+rVV10 force constants in VASP, 4 runs (96 to 103 atoms): 496 to 525 s each on 16 vCPUs (AMD EPYC, Intel Xeon).", "r²SCAN+rVV10 elastic constants in VASP, 6 runs (96 to 103 atoms): 631 to 1,044 s each on 16 vCPUs (AMD EPYC, Intel Xeon).", "HSE06 levels in VASP, 4 runs (96 to 103 atoms): 169 to 204 s each on 16 vCPUs (AMD EPYC).", "r²SCAN optical spectrum in VASP, 4 runs (96 to 103 atoms): 430 to 540 s each on 16 vCPUs (AMD EPYC, Intel Xeon)."]}